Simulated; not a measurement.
{"formula": "La2YAs2", "space_group": "P4/mbm", "property": "electric field gradients and quadrupole couplings", "method": {"name": "r²SCAN+rVV10", "program": "dft", "known_error": "In our tests on 74 crystals, none a known magnet or with a U, 83 quadrupole couplings lay typically 10% from the measured ones, but small ones can be far off, and in four salts with nearly degenerate d orbitals Fe's Mössbauer splittings were mostly 1.6 to 3 times too large."}, "notes": ["The gradients are for atoms at rest. Vzz is the tensor's principal value of largest size. A coupling is the size of eQVzz/h, for the isotope's tabulated quadrupole moment Q (Stone, IAEA, INDC(NDS)-0833, 2021).", "The gradients are those of the magnetic state, whose order, uneven filling of the orbitals or slight distortion can give a site a gradient or an asymmetry that the structure's symmetry forbids. Where it makes a site's atoms differ, the largest is given. An NQR line leaves out the hyperfine field of that order, which would split it."], "caution": "Some of these results are doubtful; see the notes after them.", "structure": {"cell": {"a": 8.034, "c": 4.201}, "sites": [["La", "4g", 0.1488, 0.6488, 0], ["Y", "2b", 0, 0, 0.5], ["As", "4h", 0.3404, 0.8404, 0.5]], "relaxed_in": "r²SCAN+rVV10", "starting_structure": "a calculated one from the Alexandria database"}, "values": {"sites": {"La": {"Vzz_1e21_V_per_m2": -8.44, "asymmetry": 0.46, "isotope": "139La", "quadrupole_coupling_size_MHz": 42.0, "highest_NQR_line_MHz": 8.82}, "Y": {"Vzz_1e21_V_per_m2": -0.89, "asymmetry": 0.0}, "As": {"Vzz_1e21_V_per_m2": -0.76, "asymmetry": 0.94, "Vzz_axis": "at right angles to c", "isotope": "75As", "quadrupole_coupling_size_MHz": 5.75, "highest_NQR_line_MHz": 3.27}}}, "ground_state": {"method": "r²SCAN+rVV10", "program": "dft", "energy_above_hull_meV_per_atom": 24, "magnetic_order": "ferromagnetic", "kind_of_order_is_decided_in_this_method": false}, "notes_on_the_results": {"notes": ["By Löwdin's projections, As's p orbital along the axis of Vzz holds 1.28 electrons, and the two across it 1.30 each on average. These counts move charge from anions to cations, so they compare only between sites with like neighbours, and to about 0.03 electron. In our tests an imbalance of under 0.2 electron followed the gradient poorly.", "At La and Y, a coarser mesh of k-points may change the gradient by up to a quarter, or by 0.04 × 10²¹ V/m² where it is small.", "Where the asymmetry is near 1, Vzz's sign and axis say little.", "The remaining notes are on the crystal's structure and ground state.", "The magnetic order is undecided, since the lowest states are too close to rank with confidence. DFT often gives a metal weak moments that the real one lacks, so this one's may not be real."]}, "run_times": {"this_property": ["r²SCAN+rVV10 single point with electric field gradients, 2 runs (10 atoms, spin-polarised): 41 s (704 k-points) and 72 s (1,440 k-points) on 16 vCPUs (AMD EPYC).", "r²SCAN+rVV10 single point (10 atoms, 350 k-points, spin-polarised): 28 s on 16 vCPUs (AMD EPYC).", "Together these used 38 vCPU-minutes."]}}